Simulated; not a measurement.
{"formula": "Ba3AgIn3", "space_group": "C2/m", "property": "relaxed structure and formation energy", "method": {"name": "r²SCAN", "program": "dft", "known_error": "On alloys and other crystals with few anions or none in our tests, it missed measured formation enthalpies by 0.05 eV per atom and volumes by 1.5% on average. Its competing phases and elements may have used any of our builds. Put on one zero, their energies agreed within 0.13 meV per atom in nine of ten, but about one magnetic run in fifty ended in another state."}, "notes": ["The hull is built from a list of measured and predicted phases of these elements, in the same method. Most of those were relaxed by a learned potential and then loosely by DFT, which in a few left the potential's cell as it was.", "In our tests the cohesive energies of 22 transition metals missed by 0.4 eV per atom on average, and a compound carries its elements' errors in proportion.", "The states at the Fermi level are averaged over about 0.1 eV.", "A label such as Ba1 counts that element's sites, in the structure's order.", "The formation energy is relative to bcc Ba, fcc Ag and tetragonal In.", "Our list of phases has no other structure of this formula, so none was compared."], "values": {"formation_energy_eV_per_atom": -0.467, "energy_above_hull_meV_per_atom": 66, "cohesive_energy_eV_per_atom": 2.78, "band_gap_eV": 0.0, "states_at_fermi_level_per_eV_per_atom": 0.98, "unenhanced_sommerfeld_coefficient_mJ_per_K2_per_mol_of_atoms": 2.3, "density_g_per_cm3": 5.6, "volume_Å3_per_atom": 36.61, "magnetic_order": "none", "dimensions_of_bonding": 3, "is_polar": false, "nearest_neighbours_Å": {"Ag–In": 2.91, "In–In": 2.91, "Ba–In": 3.58}, "neighbours": {"Ba1": "6 In (1 at 3.59, 3 at 3.60 and 2 at 3.74 Å), 2 Ag at 3.91 Å and 6 Ba at 4.26 to 4.55 Å", "Ba2": "7 In at 3.59 to 3.83 Å and 6 Ba at 4.25 to 4.55 Å", "Ba3": "7 In at 3.58 to 3.92 Å, 4 Ag (2 at 3.58, 1 at 3.59 and 1 at 3.63 Å) and 4 Ba (1 at 4.32, 2 at 4.36 and 1 at 4.43 Å)", "Ag": "4 In (1 at 2.91, 2 at 2.98 and 1 at 3.24 Å) and 6 Ba at 3.58 to 3.91 Å", "In1": "3 Ag (2 at 2.98 and 1 at 3.24 Å), 1 In at 3.05 Å and 6 Ba at 3.58 to 3.92 Å", "In2": "1 Ag at 2.91 Å, 1 In at 2.91 Å (Ag–In–In 123°) and 7 Ba (3 at 3.60, 2 at 3.76 and 2 at 3.83 Å)", "In3": "2 In at 2.91 and 2.96 Å (121° apart) and 7 Ba at 3.59 to 3.79 Å"}, "lowest_mixture_of_other_formulas": [{"formula": "BaIn", "space_group": "Cmcm", "share_of_atoms": 0.571, "formation_energy_eV_per_atom": -0.579, "structure_is_from": "the Materials Project"}, {"formula": "BaAg2", "space_group": "P6/mmm", "share_of_atoms": 0.214, "formation_energy_eV_per_atom": -0.291, "structure_is_from": "the Materials Project"}, {"formula": "BaIn2", "space_group": "Imma", "share_of_atoms": 0.214, "formation_energy_eV_per_atom": -0.655, "structure_is_from": "the Materials Project"}], "energy_above_that_mixture_meV_per_atom": 66}, "structure": {"cell": {"a": 12.067, "b": 5.291, "c": 17.013, "beta": 109.3}, "sites": [["Ba", "4i", 0.0249, 0, 0.2645], ["Ba", "4i", 0.1801, 0, 0.5744], ["Ba", "4i", 0.3419, 0, 0.8872], ["Ag", "4i", 0.352, 0, 0.1005], ["In", "4i", 0.0948, 0, 0.9591], ["In", "4i", 0.3224, 0, 0.2635], ["In", "4i", 0.4803, 0, 0.5813]], "relaxed_in": "r²SCAN", "before_relaxation": {"source": "a calculated one from the Alexandria database", "space_group": "C2/m", "cell": {"a": 12.182, "b": 5.285, "c": 17.145, "beta": 109.67}, "sites": [["Ba", "4i", 0.0238, 0, 0.2653], ["Ba", "4i", 0.1803, 0, 0.5747], ["Ba", "4i", 0.3446, 0, 0.8864], ["Ag", "4i", 0.3499, 0, 0.1005], ["In", "4i", 0.0982, 0, 0.9596], ["In", "4i", 0.3186, 0, 0.2627], ["In", "4i", 0.4785, 0, 0.581]]}}, "notes_on_the_results": {"notes": ["DFT reaches this structure both by itself and after a learned potential has taken the relaxation's first steps. No distortion of lower symmetry was looked for, except any that an order of spins or orbitals brings, so the crystal may be unstable against one.", "The BaAg₂ in the mixture lies 7 meV per atom below a measured form, which is in space group Imma (COD 2009180).", "No moments survive from a start with parallel spins."]}, "run_times": {"relaxation_and_ground_state": ["The learned potential PET-MAD, first guess at the structure, which DFT may not use (14 atoms): 14 s on 4 vCPUs (Intel Xeon).", "r²SCAN single point, 2 runs (14 atoms, 25 k-points, spin-polarised): 69 to 87 s each on 4 vCPUs (Intel Xeon).", "r²SCAN single point, 2 runs (14 atoms, 80 k-points, light settings): 9 s and 13 s (spin-polarised) on 16 vCPUs (Intel Xeon).", "r²SCAN relaxation, 3 runs (14 atoms): from 10 s (36 k-points, 4 steps) to 98 s (108 k-points, 12 steps) on 16 vCPUs (Intel Xeon), summing to 2.3 min.", "r²SCAN single point with band energies (14 atoms, 120 k-points, bands at 157 k-points): 28 s on 16 vCPUs (AMD EPYC).", "Together these used 61 vCPU-minutes."]}}